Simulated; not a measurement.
{"formula": "Cu2HgGeTe2Se2", "space_group": "C2", "property": "point defect", "of": {"defect": "La on Hg's site"}, "method": {"name": "HSE06 supercell at one k-point, with the atoms held where r²SCAN+rVV10 left them after a search in PBEsol, and corrected for its size", "program": "VASP 6.6.1, with our DFT code for the band gap and the permittivities, and pydefect 0.10.1 for the correction", "known_error": "Twenty donors' levels were 0.13 eV from measured ones on average, but the eight deeper than 0.1 eV were 0.3 off and the worst 1.2; those tests had no host whose gap r²SCAN closes."}, "notes": ["Charges from +1 to −1 were calculated, in a supercell of 48 atoms whose images lie 11.1 Å apart. There, at one mean-value k-point, away from Γ, VASP relaxed twelve defect structures with PBEsol, and then, with r²SCAN+rVV10, the best at each charge that the defect held. A relaxation stops, often at its first step in the second functional, once it is predicted to gain under 4 meV more in the first or 8 meV in the second, and that gain is counted. One that runs out of steps may have up to 50 meV left. The size correction (after Kumagai and Oba) uses a static permittivity of 16.2 to 19.0 by axis, from our DFT code's perturbation theory with r²SCAN. That functional gives this crystal next to no gap, so the permittivity is a rough one, from a coarse k-mesh that avoids the points of high symmetry.", "VASP then ran HSE06 on two of the defect's structures and on the perfect cell, with the atoms held. Those are the states that were stable in r²SCAN or might become so, with any other spin that lay lowest in PBEsol but that neither of the two could hold, and the hybrid hasn't tested any other charge. The valence-band top is the perfect cell's highest level, moved by r²SCAN's step from its k-point to the true top, and the gap of 0.4 eV is HSE06's by our DFT code. Spin–orbit coupling is left out, and may narrow that gap by up to a few tenths of an eV.", "Where La has a partly filled d or f shell, its levels are less sure, since its structures and spins come from semilocal functionals, and a hybrid too can misplace such a shell.", "A shallow level's depth isn't the hybrid's own, since the model takes its mass and permittivity from the study in r²SCAN.", "The remaining notes are on the crystal's structure and ground state.", "r²SCAN+rVV10 puts Cu's and Ag's filled d levels too high, so such a compound's gap is typically 0.6 to 1.1 eV too narrow, and can close."], "caution": "Some of these results are doubtful; see the notes after them.", "values": {"host_band_gap_eV": 0.42, "stable_charges": [1, 0], "transition_levels": [{"charges": "+1/0", "above_valence_band_eV": 0.42, "below_conduction_band_eV": 0.0, "kind": "shallow donor"}]}, "structure": {"cell": {"a": 12.838, "b": 5.965, "c": 5.95, "beta": 116.75}, "sites": [["Cu", "4c", 0.2498, 0, 0.2773], ["Hg", "2a", 0, 0.5035, 0], ["Ge", "2b", 0, 0.0315, 0.5], ["Te", "4c", 0.1416, 0.7773, 0.8699], ["Se", "4c", 0.134, 0.2424, 0.3976]], "relaxed_in": "r²SCAN+rVV10", "starting_structure": "a calculated one from the Open Quantum Materials Database"}, "ground_state": {"method": "r²SCAN+rVV10", "program": "our DFT code", "energy_above_hull_meV_per_atom": 20, "magnetic_order": "none"}, "notes_on_the_results": {"notes": ["As the Fermi level rises through the gap, the defect's charge goes from +1 to 0. (+1/0) is shallow: no deeper state of its electron was found, and a hydrogen-like model with a calculated band mass of 0.095 free-electron masses binds it by under 0.01 eV. No negative state was found to be stable in the gap.", "Counting from the valence-band top, the study from r²SCAN+rVV10's energies, in the same gap, has (+1/0) shallow, under 0.01 eV from the conduction-band bottom by a hydrogen-like model.", "At a charge of +1, it has 2 Se at 2.84 to 2.91 Å, 3 Te at 3.06 to 3.52 Å, 2 Cu at 3.20 to 3.31 Å and 1 Ge at 3.43 Å, where Hg had 2 Se at 2.71 Å and 2 Te at 2.80 Å, and lies 1.2 Å off the site.", "With so narrow a gap in r²SCAN the bands are far from parabolic, so the band mass is rough, and so is a shallow level's depth. Only the nearest neighbours are listed, so longer bonds may be left out.", "In r²SCAN+rVV10 the crystal's bands meet or nearly do, so its step to the valence-band top is rough."]}, "run_times": {"this_property": ["Our DFT code, r²SCAN single point (8 atoms, 48 k-points): 11 s on 4 vCPUs (AMD EPYC).", "Our DFT code, r²SCAN single point (8 atoms, 432 k-points): 17 s on 16 vCPUs (AMD EPYC).", "Our DFT code, r²SCAN single point with band energies (8 atoms, 216 k-points, bands at 282 k-points): 35 s on 16 vCPUs (AMD EPYC).", "Our DFT code, r²SCAN single point with band energies, 3 runs (8 atoms): from 13 s (5×5×5 k-mesh, bands at 4 k-points) to 29 s (216 k-points, bands at 15 k-points) on 4 vCPUs (AMD EPYC), summing to 69 s.", "Our DFT code, HSE06 single point with band energies, 2 runs (8 atoms, 75 k-points): 2.3 min (bands at 2 k-points) and 2.4 min (bands at 5 k-points) on 16 vCPUs (AMD EPYC).", "Our DFT code, HSE06 single point (8 atoms, 75 k-points): 1.8 min on 16 vCPUs (AMD EPYC).", "Our DFT code, r²SCAN DFPT permittivity and Born charges with their ground state (8 atoms, 42 k-points): 3.1 min on 16 vCPUs (AMD EPYC).", "Our DFT code, r²SCAN DFPT Γ-point phonons with their ground state (8 atoms, 42 k-points): 14 min on 16 vCPUs (AMD EPYC).", "pydefect, finite-size charge corrections, 11 runs: 2 to 6 s each on 4 vCPUs, summing to 33 s.", "Its runs, timed or not, include those on the perfect crystal, and the semilocal search for the defect's structures."]}}